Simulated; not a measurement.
{"formula": "Gd3SiSe2", "space_group": "Immm", "property": "magnetic ground state among collinear orders", "method": {"name": "r²SCAN+rVV10", "program": "dft", "known_error": "On compounds whose moments are Gd's in our tests, it told rightly whether a magnet has a net moment or is an antiferromagnet in 74 of 88, and gave a net moment to 14 of the 68 antiferromagnets. Its competing phases and elements may have used any of our builds. Put on one zero, their energies agreed within 0.13 meV per atom in nine of ten, but about one magnetic run in fifty ended in another state."}, "notes": ["The moments are spins alone, and a site's is that within a sphere whose radius is about 0.4 of its atom's shortest bond.", "A label such as Gd1 counts that element's sites, in the structure's order."], "caution": "Some of these results are doubtful; see the notes after them.", "structure": {"cell": {"a": 4.126, "b": 5.817, "c": 12.45}, "sites": [["Gd", "2a", 0, 0, 0], ["Gd", "4i", 0, 0, 0.3412], ["Si", "2d", 0.5, 0, 0.5], ["Se", "4j", 0.5, 0, 0.1687]], "relaxed_in": "r²SCAN+rVV10", "starting_structure": "a calculated one, made by putting other elements into a structure from the Materials Project or the Crystallography Open Database and relaxing it with the learned potential PET-OMat"}, "values": {"magnetic_order": "antiferromagnetic", "kind_of_order_is_decided_in_this_method": true, "net_moment_μB_per_formula_unit": 0.0, "site_moments_μB": {"Gd1": [7.05, -7.05], "Gd2": [7.04, -7.04]}, "list_of_orders": [{"order": "the ground state's order (spins opposed in all of the Gd2–Gd2 pairs at 3.94 Å, half of the Gd1–Gd2 pairs at 4.08 Å, none of the Gd1–Gd1 pairs at 4.13 Å, half of the Gd2–Gd2 pairs at 4.23 Å, all of the Gd1–Gd2 pairs at 4.25 Å, all of the Gd2–Gd2 pairs at 5.82 Å and all of the Gd1–Gd2 pairs at 5.93 Å)", "energy_meV_per_magnetic_atom": -18.8}, {"order": "spins opposed in none of the Gd2–Gd2 pairs at 3.94 Å, half of the Gd1–Gd2 pairs at 4.08 Å, all of the Gd1–Gd1 pairs at 4.13 Å, half of the Gd2–Gd2 pairs at 4.23 Å, none of the Gd1–Gd2 pairs at 4.25 Å, all of the Gd2–Gd2 pairs at 5.82 Å and all of the Gd1–Gd2 pairs at 5.93 Å", "energy_meV_per_magnetic_atom": -18.3}, {"order": "spins opposed in all of the Gd2–Gd2 pairs at 3.94 Å, half of the Gd1–Gd2 pairs at 4.08 Å, none of the Gd1–Gd1 pairs at 4.13 Å, half of the Gd2–Gd2 pairs at 4.23 Å, none of the Gd1–Gd2 pairs at 4.25 Å, all of the Gd2–Gd2 pairs at 5.82 Å and none of the Gd1–Gd2 pairs at 5.93 Å", "energy_meV_per_magnetic_atom": -17.6}, {"order": "parallel spins", "energy_meV_per_magnetic_atom": 0}]}, "ground_state": {"method": "r²SCAN+rVV10", "program": "dft", "energy_above_hull_meV_per_atom": 0}, "notes_on_the_results": {"notes": ["By their coarse meshes of k-points, the list's energies can be several meV off.", "Spins are opposed in all of the Gd2–Gd2 pairs at 3.96 Å and in half of the Gd1–Gd2 pairs at 4.08 Å. The spins form alternating (011) layers, 1.8 Å apart. The pairs that Se bridges at over 140° are Gd–Se–Gd at 5.82 Å (175°) and 5.92 Å (179°), all opposed.", "This is the lowest state found from 11 collinear starts. The list's distances and energies, per Gd, are from rougher runs with fewer k-points, on the structure relaxed from parallel spins. With the two compared states relaxed and with the full k-points, this state lies 15.7 meV per Gd below parallel spins. The list leaves out further states, from −16.0 up.", "r²SCAN+rVV10 can choose the wrong magnetic order in a metal."]}}